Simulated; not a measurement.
{"formula": "NaN3", "space_group": "R-3m", "property": "surface energy and band edges", "of": {"face": "(1 1 -2 0)", "termination": "NaN3, with NaN3 at 1.80 Å beneath it as cut"}, "method": {"name": "r²SCAN on a slab, with HSE06 for the band edges that are marked so", "program": "dft", "known_error": "In our tests on ten faces, ionisation energies were on average 0.4 eV off in HSE06 and 0.8 in r²SCAN, and up to 1.1 and 1.7 too low (MgO), and seven faces' affinities 0.3 and 0.4 eV off on average, and up to 0.9 and 1.2; the surface energy is untested."}, "notes": ["The cut breaks 12.6 Na–N (2.49 Å) bonds per nm², for the two new faces together.", "The slab is bare and stoichiometric. A learned potential (PET-OMat) chose its cut and starting positions, from which r²SCAN relaxed it, with its middle held. A reconstruction may have been missed.", "The remaining notes are on the crystal's structure and ground state.", "r²SCAN makes azides too stable beside N₂. So an azide can seem stable though the real one would release energy by giving off N₂.", "The gap in r²SCAN is typically 20 to 30% too narrow, by our tests."], "values": {"surface_energy_J_per_m2": 0.25, "ionisation_energy_eV": 5.51, "electron_affinity_eV": 1.03, "ionisation_energy_hse06_eV": 6.05, "electron_affinity_hse06_eV": 0.7, "gap_at_face_eV": 4.48, "tensile_surface_stress_averaged_over_directions_N_per_m": -0.2, "outer_atoms_move_out_from_slab_middle_A": {"N": -0.05, "Na": -0.2}}, "structure": {"cell": {"a": 3.61, "c": 15.251}, "sites": [["Na", "3a", 0, 0, 0], ["N", "3b", 0, 0, 0.5], ["N", "6c", 0, 0, 0.4231]], "relaxed_in": "r²SCAN", "starting_structure": "a measured one from the Crystallography Open Database", "slab": {"atoms": 40, "thickness_A": 18.1, "surface_cell": {"a": 5.49, "b": 6.25, "gamma": 112.3}}}, "ground_state": {"method": "r²SCAN", "program": "dft", "energy_above_hull_meV_per_atom": 0, "magnetic_order": "none"}, "run_times": {"this_property": ["The learned potential PET-OMat, first guess at the structure, which DFT may not use (4 atoms): 8 s on 4 vCPUs (AMD EPYC).", "The learned potential PET-OMat, screening and relaxations of candidate slabs, 3 runs (at most 128 atoms): from 58 s (1 face) to 5.9 min (13 faces) on 16 vCPUs (AMD EPYC), summing to 7.8 min.", "r²SCAN relaxation in a fixed cell (20 atoms, 15 k-points, cell with vacuum, 7 steps): 17 s on 4 vCPUs (Intel Xeon 6975P-C).", "r²SCAN relaxation in a fixed cell (28 atoms, 9 k-points, cell with vacuum, 5 steps): 5 s on 16 vCPUs (AMD EPYC).", "r²SCAN single point, 4 runs: from 4 s (4 atoms, 216 k-points) to 37 s (28 atoms, 16 k-points, cell with vacuum) on 4 vCPUs (Intel Xeon), summing to 58 s.", "r²SCAN relaxation in a fixed cell, 4 runs (cell with vacuum): from 7 s (28 atoms, 15 k-points, 8 steps) to 17 s (28 atoms, 15 k-points, 6 steps) on 16 vCPUs, summing to 42 s.", "r²SCAN single point, 6 runs: from 8 s (4 atoms, 240 k-points) to 40 s (28 atoms, 24 k-points, cell with vacuum) on 4 vCPUs (Intel Xeon), summing to 2.2 min.", "r²SCAN single point, 2 runs (40 atoms, cell with vacuum): 8 s (16 k-points) and 12 s (24 k-points) on 16 vCPUs (AMD EPYC).", "r²SCAN single point with band energies, 3 runs (cell with vacuum): from 7 s (28 atoms, 24 k-points, bands at 33 k-points) to 17 s (40 atoms, 16 k-points, bands at 29 k-points) on 16 vCPUs (AMD EPYC), summing to 40 s.", "r²SCAN single point with band energies, 2 runs (4 atoms, bands at 1 k-point): 4 s (108 k-points) and 4 s (196 k-points) on 4 vCPUs (Intel Xeon).", "HSE06 single point with band energies (4 atoms, 108 k-points, bands at 2 k-points): 4 s on 16 vCPUs (AMD EPYC).", "HSE06 single point, 3 runs (cell with vacuum): from 15 s (28 atoms, 8 k-points) to 22 s (28 atoms, 6 k-points) on 16 vCPUs, summing to 56 s.", "Together these used 3.1 vCPU-hours.", "These runs were for 3 cuts of its faces together."]}}